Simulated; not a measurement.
{"material": "amorphous Al₀.₇B₀.₃O₀.₉₁N₀.₃₉ on GaN", "family": "amorphous insulators on GaN and silicon carbide", "design": {"channel": "GaN", "host": "Al", "guest": "B", "share": 0.3, "nitrogen": 0.3}, "what": "one cell of amorphous Al₀.₇B₀.₃O₀.₉₁N₀.₃₉", "formula": "Al39B17N22O51", "method": "Quenched from the melt with the learned potential PET-MAD, which also gave the vibrations, and relaxed with its cell in r²SCAN (our DFT code). The gap with vibrations is from one snapshot, so its difference from the gap at rest is noisy. A gap is at Γ. It passes over one filled level for every 20 anions, and up to as many empty ones that are spread over fewer than ten atoms. The optical permittivity is from r²SCAN in VASP.", "check_against_measurements": {"summary": "Barriers for holes were compared with 18 photoemission values from three groups, mostly of simple oxides on GaN. A change of insulator within one group's values was 0.63 eV off, against 1.03 eV for predicting no change, but among the metal oxides alone it was hardly better than predicting no change. Barriers for electrons failed the same check (1.6 eV off, no better than no change), and oxynitrides, the interface's own dipole and the other properties are unchecked.", "properties": {"barrier for holes": {"bar": "missed, with an error in a change of 0.63 eV, where 0.5 was allowed and predicting no change gives 1.03", "least_change_taken_as_resolved": "0.65 eV"}}, "failed": {"barrier for electrons": "an error in a change of 1.63 eV, against a bar of 0.50 and 1.60 for predicting no change"}}, "known_limit": "Against 12 measured cases on GaN and SiC, ten of this method's conduction edges were within about 0.8 eV, as often high as low. MgO's was about 3 eV too low, and that of an oxide of Al and Ti 1.5 eV too high. So a change in the barrier for electrons between insulators was no better than predicting none.", "caveats": ["By our own rule, a cell is partly crystallised if its cations' strongest Bragg peak is over half a perfect crystal's. Glassy ones have 0.15 to 0.4 of it, and some lie between.", "The hybrid's gaps of these glasses can miss those of real films by about 2 eV either way. Silica's is 9.9 eV against a measured 8.9 (Afanas'ev and Stesmans, 2000), and MgO's barriers on GaN are 2.3 eV for holes and 0.1 for electrons, against a measured 1.2 and 2.8 (Supardan and colleagues, 2019)."], "quench_ps": 14.4, "partly_crystallised": false, "density_g_cm3": 2.477, "optical_permittivity_zz": 2.791, "gap_ev": {"r2scan": 3.416, "hse06": 4.312, "dielectric_dependent_pbe0": 5.997, "dielectric_dependent_pbe0_with_vibrations": 5.887}, "cations": {"Al": {"anions_around": 4.256, "median_bond_angstrom": 1.825}, "B": {"anions_around": 2.882, "median_bond_angstrom": 1.406}}, "largest_force_left_ev_angstrom": 0.053, "structure_from_learned_potential": {"lattice_angstrom": [[11.671, 0.0, 0.0], [0.0, 11.671, 0.0], [0.0, 0.0, 11.671]], "sites_fractional": [["O", 0.8294, 0.2594, 0.1827], ["O", 0.0469, 0.0957, 0.2589], ["Al", 0.7906, 0.8871, 0.3135], ["N", 0.5507, 0.5861, 0.0653], ["O", 0.3426, 0.6456, 0.9606], ["Al", 0.1337, 0.9721, 0.8582], ["O", 0.0321, 0.7461, 0.6786], ["O", 0.1941, 0.6695, 0.5217], ["O", 0.6454, 0.6749, 0.7031], ["Al", 0.3737, 0.9873, 0.4611], ["O", 0.1158, 0.371, 0.6906], ["Al", 0.4641, 0.7122, 0.0331], ["O", 0.5352, 0.3353, 0.9371], ["Al", 0.7641, 0.7583, 0.7398], ["O", 0.3283, 0.4429, 0.9224], ["Al", 0.4248, 0.962, 0.8933], ["O", 0.4885, 0.5019, 0.7603], ["Al", 0.4064, 0.1272, 0.6784], ["Al", 0.1532, 0.0011, 0.3059], ["O", 0.8871, 0.1985, 0.476], ["Al", 0.4387, 0.364, 0.8187], ["Al", 0.1523, 0.1243, 0.5286], ["Al", 0.7609, 0.3808, 0.2405], ["Al", 0.959, 0.5584, 0.4775], ["O", 0.1186, 0.715, 0.916], ["N", 0.8578, 0.0006, 0.23], ["Al", 0.3444, 0.7149, 0.4705], ["N", 0.9447, 0.4155, 0.7914], ["N", 0.7412, 0.2477, 0.8329], ["B", 0.1274, 0.4319, 0.0635], ["Al", 0.5443, 0.7604, 0.2642], ["N", 0.6609, 0.0925, 0.372], ["O", 0.4855, 0.6986, 0.3947], ["N", 0.0493, 0.6343, 0.3628], ["O", 0.7639, 0.0207, 0.8513], ["N", 0.5047, 0.82, 0.9221], ["O", 0.864, 0.648, 0.7467], ["O", 0.8729, 0.1785, 0.6752], ["Al", 0.6005, 0.4577, 0.9951], ["Al", 0.0049, 0.5054, 0.2403], ["B", 0.294, 0.5365, 0.9858], ["B", 0.9609, 0.6501, 0.6892], ["O", 0.883, 0.9252, 0.9863], ["B", 0.4357, 0.4901, 0.52], ["B", 0.0716, 0.342, 0.4324], ["Al", 0.3883, 0.924, 0.1992], ["Al", 0.2581, 0.7561, 0.8846], ["N", 0.8054, 0.5729, 0.4635], ["O", 0.6749, 0.9539, 0.5907], ["O", 0.9952, 0.6232, 0.1429], ["N", 0.199, 0.5309, 0.0599], ["O", 0.9946, 0.0247, 0.8067], ["N", 0.0147, 0.5484, 0.6308], ["B", 0.9902, 0.3941, 0.8998], ["Al", 0.8054, 0.1107, 0.135], ["B", 0.7778, 0.9074, 0.5642], ["O", 0.1198, 0.7883, 0.1392], ["O", 0.8516, 0.751, 0.2719], ["O", 0.6588, 0.0904, 0.118], ["O", 0.3692, 0.3982, 0.5383], ["B", 0.9562, 0.0184, 0.0026], ["N", 0.2674, 0.9078, 0.9413], ["B", 0.971, 0.0053, 0.2638], ["N", 0.7286, 0.821, 0.8825], ["Al", 0.954, 0.2755, 0.0926], ["Al", 0.3764, 0.6023, 0.7174], ["B", 0.5491, 0.5969, 0.3822], ["N", 0.9145, 0.1353, 0.0124], ["B", 0.5549, 0.0693, 0.0613], ["B", 0.792, 0.9262, 0.9091], ["N", 0.1475, 0.2763, 0.479], ["Al", 0.1073, 0.6626, 0.0539], ["O", 0.6972, 0.4898, 0.879], ["O", 0.2318, 0.0359, 0.4275], ["N", 0.4339, 0.7859, 0.1625], ["O", 0.2537, 0.707, 0.3447], ["N", 0.5437, 0.501, 0.4555], ["N", 0.0169, 0.0579, 0.5695], ["O", 0.5021, 0.2293, 0.7502], ["B", 0.6041, 0.55, 0.1664], ["O", 0.247, 0.9731, 0.1922], ["Al", 0.2102, 0.4129, 0.8159], ["Al", 0.6407, 0.5331, 0.7379], ["Al", 0.1617, 0.6594, 0.6688], ["Al", 0.7385, 0.2649, 0.6753], ["O", 0.2704, 0.1665, 0.6167], ["N", 0.2982, 0.7386, 0.7346], ["O", 0.6451, 0.8732, 0.2688], ["O", 0.3106, 0.3254, 0.7506], ["Al", 0.0078, 0.7484, 0.2477], ["Al", 0.5847, 0.0179, 0.2669], ["O", 0.6516, 0.435, 0.1473], ["Al", 0.6976, 0.4634, 0.4913], ["O", 0.3453, 0.8574, 0.5328], ["O", 0.4806, 0.0324, 0.1477], ["Al", 0.611, 0.0668, 0.5181], ["O", 0.4466, 0.9569, 0.3363], ["O", 0.3965, 0.5977, 0.5655], ["O", 0.8474, 0.8726, 0.6605], ["Al", 0.5912, 0.1994, 0.8733], ["Al", 0.3056, 0.8845, 0.682], ["O", 0.4625, 0.0793, 0.5396], ["Al", 0.2513, 0.3212, 0.6026], ["O", 0.8502, 0.5, 0.2428], ["N", 0.0595, 0.3821, 0.1468], ["B", 0.9277, 0.1424, 0.5706], ["O", 0.2353, 0.5416, 0.7412], ["O", 0.0037, 0.4204, 0.394], ["B", 0.6152, 0.8198, 0.8991], ["O", 0.8181, 0.8864, 0.4595], ["Al", 0.7462, 0.2067, 0.4271], ["B", 0.0207, 0.4425, 0.6966], ["B", 0.1618, 0.6677, 0.405], ["O", 0.6684, 0.2014, 0.5637], ["Al", 0.805, 0.3872, 0.8619], ["N", 0.3896, 0.9941, 0.7484], ["O", 0.7242, 0.3504, 0.3833], ["Al", 0.7864, 0.6211, 0.3171], ["Al", 0.8658, 0.1264, 0.8296], ["O", 0.0331, 0.9026, 0.3049], ["O", 0.074, 0.9938, 0.0068], ["O", 0.1049, 0.3895, 0.9335], ["Al", 0.1799, 0.9066, 0.0731], ["O", 0.7034, 0.4185, 0.6443], ["N", 0.525, 0.0785, 0.9474], ["N", 0.6252, 0.6137, 0.2754], ["O", 0.9042, 0.3741, 0.9814], ["O", 0.1568, 0.9257, 0.7136], ["Al", 0.0025, 0.9342, 0.6718]]}, "structure_after_r2scan": {"lattice_angstrom": [[11.677, -0.055, -0.053], [-0.055, 11.439, -0.026], [-0.053, -0.026, 11.849]], "sites_fractional": [["O", 0.8302, 0.2607, 0.1809], ["O", 0.048, 0.1009, 0.2591], ["Al", 0.7894, 0.8886, 0.3165], ["N", 0.551, 0.5865, 0.0685], ["O", 0.3429, 0.6471, 0.9577], ["Al", 0.135, 0.9745, 0.8558], ["O", 0.0332, 0.7537, 0.6707], ["O", 0.1957, 0.664, 0.5191], ["O", 0.6461, 0.6743, 0.7016], ["Al", 0.3723, 0.9896, 0.4594], ["O", 0.1124, 0.3676, 0.6919], ["Al", 0.4633, 0.7135, 0.035], ["O", 0.5348, 0.3354, 0.9371], ["Al", 0.7638, 0.7587, 0.7414], ["O", 0.3263, 0.4402, 0.9217], ["Al", 0.4271, 0.9624, 0.8928], ["O", 0.4863, 0.5018, 0.7611], ["Al", 0.4082, 0.1274, 0.6773], ["Al", 0.1552, 0.0048, 0.3014], ["O", 0.8889, 0.2008, 0.4802], ["Al", 0.4365, 0.3624, 0.8209], ["Al", 0.1508, 0.1191, 0.5287], ["Al", 0.7608, 0.3795, 0.2418], ["Al", 0.9604, 0.5585, 0.4758], ["O", 0.1165, 0.7142, 0.9124], ["N", 0.8581, 0.0018, 0.2333], ["Al", 0.3447, 0.7164, 0.4713], ["N", 0.9445, 0.4181, 0.7917], ["N", 0.7425, 0.2456, 0.8312], ["B", 0.1272, 0.4318, 0.0618], ["Al", 0.5407, 0.758, 0.2639], ["N", 0.6599, 0.0935, 0.3728], ["O", 0.4811, 0.6958, 0.3923], ["N", 0.0496, 0.6357, 0.3607], ["O", 0.7653, 0.015, 0.8567], ["N", 0.5074, 0.8194, 0.9247], ["O", 0.8695, 0.6528, 0.7494], ["O", 0.8716, 0.1738, 0.6754], ["Al", 0.6025, 0.4582, 0.9961], ["Al", 0.0055, 0.5063, 0.24], ["B", 0.2929, 0.537, 0.983], ["B", 0.9611, 0.6551, 0.6862], ["O", 0.8883, 0.9211, 0.9885], ["B", 0.4369, 0.4892, 0.5235], ["B", 0.0707, 0.3383, 0.4335], ["Al", 0.3869, 0.9263, 0.2007], ["Al", 0.2559, 0.7559, 0.8812], ["N", 0.807, 0.5742, 0.4643], ["O", 0.67, 0.9516, 0.5876], ["O", 0.996, 0.6244, 0.1425], ["N", 0.1982, 0.5329, 0.0556], ["O", 0.9931, 0.0207, 0.805], ["N", 0.0152, 0.5505, 0.6307], ["B", 0.99, 0.3937, 0.8985], ["Al", 0.8064, 0.1094, 0.1362], ["B", 0.7736, 0.9055, 0.5638], ["O", 0.1168, 0.7942, 0.1331], ["O", 0.8522, 0.7522, 0.2727], ["O", 0.6602, 0.087, 0.1203], ["O", 0.3697, 0.396, 0.5441], ["B", 0.9589, 0.0197, 0.0021], ["N", 0.2686, 0.9102, 0.9386], ["B", 0.9716, 0.0081, 0.265], ["N", 0.7314, 0.8125, 0.8874], ["Al", 0.9527, 0.2774, 0.0909], ["Al", 0.3753, 0.6023, 0.7161], ["B", 0.5471, 0.5937, 0.3834], ["N", 0.9145, 0.1351, 0.0158], ["B", 0.5551, 0.0703, 0.064], ["B", 0.7953, 0.9199, 0.9142], ["N", 0.1479, 0.2748, 0.4821], ["Al", 0.1032, 0.6653, 0.0499], ["O", 0.6959, 0.4916, 0.8788], ["O", 0.2306, 0.0356, 0.425], ["N", 0.4309, 0.7855, 0.1629], ["O", 0.2512, 0.7196, 0.3477], ["N", 0.5438, 0.4985, 0.4586], ["N", 0.0151, 0.0533, 0.5695], ["O", 0.5036, 0.2307, 0.7508], ["B", 0.6037, 0.5476, 0.1679], ["O", 0.2475, 0.979, 0.1887], ["Al", 0.2083, 0.4092, 0.8155], ["Al", 0.6381, 0.5313, 0.739], ["Al", 0.1613, 0.6574, 0.6641], ["Al", 0.7386, 0.2635, 0.6761], ["O", 0.2691, 0.1603, 0.6173], ["N", 0.2961, 0.7393, 0.7332], ["O", 0.6439, 0.8714, 0.2697], ["O", 0.3082, 0.319, 0.7527], ["Al", 0.0077, 0.7514, 0.2446], ["Al", 0.5852, 0.0186, 0.2666], ["O", 0.6528, 0.4319, 0.1468], ["Al", 0.6983, 0.4635, 0.4931], ["O", 0.3458, 0.8599, 0.5347], ["O", 0.4799, 0.0366, 0.15], ["Al", 0.6085, 0.0671, 0.5153], ["O", 0.445, 0.958, 0.3368], ["O", 0.399, 0.5999, 0.5672], ["O", 0.8423, 0.8724, 0.66], ["Al", 0.5919, 0.1987, 0.8731], ["Al", 0.3082, 0.8874, 0.6819], ["O", 0.4614, 0.083, 0.5386], ["Al", 0.2502, 0.318, 0.605], ["O", 0.8511, 0.501, 0.2452], ["N", 0.0602, 0.3837, 0.1452], ["B", 0.9279, 0.1393, 0.5718], ["O", 0.2347, 0.5386, 0.7393], ["O", 0.0044, 0.4186, 0.3941], ["B", 0.6178, 0.8162, 0.9029], ["O", 0.8148, 0.8848, 0.4609], ["Al", 0.7485, 0.2068, 0.4292], ["B", 0.0195, 0.4424, 0.6977], ["B", 0.1609, 0.6719, 0.4039], ["O", 0.6705, 0.2018, 0.5628], ["Al", 0.8051, 0.3897, 0.8608], ["N", 0.3984, 0.9933, 0.7488], ["O", 0.7252, 0.3512, 0.3829], ["Al", 0.7867, 0.6217, 0.3197], ["Al", 0.865, 0.1221, 0.8251], ["O", 0.0352, 0.904, 0.3038], ["O", 0.0778, 0.0003, 0.001], ["O", 0.1045, 0.3841, 0.9322], ["Al", 0.1822, 0.9125, 0.0687], ["O", 0.704, 0.4196, 0.6458], ["N", 0.525, 0.0802, 0.9517], ["N", 0.6229, 0.6096, 0.2782], ["O", 0.9039, 0.3763, 0.9791], ["O", 0.1612, 0.9318, 0.7139], ["Al", 0.0043, 0.9291, 0.671]]}, "run_times": ["r²SCAN and HSE06 on the channel's crystal in our DFT code (4 atoms): 11 s on 16 vCPUs (Intel Xeon).", "melt, quench and vibrations of the glass with PET-MAD, 6 runs (129 atoms): 2,514 to 3,375 s each on 4 vCPUs (AMD EPYC).", "r²SCAN relaxation of the glass in our DFT code, 6 runs (129 atoms): 149 to 229 s each on 16 vCPUs (AMD EPYC, Intel Xeon).", "levels of the glass in our DFT code, once with HSE06 and twice with dielectric-dependent PBE0, 6 runs (129 atoms): 177 to 288 s each on 16 vCPUs (AMD EPYC, Intel Xeon).", "melt and quench of the insulator on the channel with PET-MAD, 10 runs (314 atoms): 921 to 5,056 s each on 16 vCPUs (AMD EPYC, Intel Xeon).", "r²SCAN relaxation of the stack in our DFT code, 10 runs (404 atoms): 384 to 1,443 s each on 16 vCPUs (AMD EPYC, Intel Xeon)."]}